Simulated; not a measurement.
{"formula": "Mg2Rh5GaB2", "space_group": "P4/mbm", "property": "shifts of the vibrations at Γ with pressure", "method": {"name": "harmonic modes at Γ, from force constants by perturbation theory in r²SCAN, in cells with 2% less and more volume, with the shape and atoms relaxed", "program": "The DFT code, with our own scripts for the modes and their slopes", "known_error": "In our only test on a metal, Sb, the slope was nearly twice the measured one, while in 14 insulators without moments, half of 62 measured slopes, all under 10 cm⁻¹ per GPa, were met within 0.4."}, "notes": ["A Grüneisen parameter is −d ln ν/d ln V, and a slope is that times the frequency over the bulk modulus, both at zero pressure and 0 K.", "In our tests, two codes' Grüneisen parameters differed by up to 0.15 for lines above 170 cm⁻¹, and mostly by up to 0.4 for those from 90 to 150, and none under 90 was compared. For a line near 90 cm⁻¹ that pressure softens fast, they were −5.9 and −4.4.", "In our tests on 20 non-magnetic metals in r²SCAN, 1.5 times the k-points along each axis changed the highest line's Grüneisen parameter by 3% or less in 18, and by 10 and 14% in the other two.", "The k-points can move a metal's low modes far: in our tests a denser mesh raised one by half in one metal, and made a large imaginary one real in another."], "caution": "Some of these results are doubtful; see the notes after them.", "values": {"highest_mode_slope_cm-1_per_GPa": 4.1, "highest_mode_gruneisen_parameter": 1.5, "least_gruneisen_parameter_of_modes_from_50_cm-1": 1.0, "modes": [{"frequency_cm-1": 83, "symmetry": "B1g", "allowed_in": "Raman", "gruneisen_parameter": 2.3, "slope_cm-1_per_GPa": 1.0, "kinetic_energy_and_motion": "Rh 78%, Mg 21%"}, {"frequency_cm-1": 89, "symmetry": "B1u", "allowed_in": "neither Raman nor infrared", "gruneisen_parameter": 2.1, "slope_cm-1_per_GPa": 1.0, "kinetic_energy_and_motion": "Rh 96%"}, {"frequency_cm-1": 89, "symmetry": "Eu", "allowed_in": "infrared", "gruneisen_parameter": 1.6, "slope_cm-1_per_GPa": 0.7, "kinetic_energy_and_motion": "Rh 74%, Ga 20%"}, {"frequency_cm-1": 95, "symmetry": "Eg", "allowed_in": "Raman", "gruneisen_parameter": 2.5, "slope_cm-1_per_GPa": 1.2, "kinetic_energy_and_motion": "Rh 94%"}, {"frequency_cm-1": 104, "symmetry": "A1u", "allowed_in": "neither Raman nor infrared", "gruneisen_parameter": 1.9, "slope_cm-1_per_GPa": 1.0, "kinetic_energy_and_motion": "Rh 85%, Ga 15%"}, {"frequency_cm-1": 105, "symmetry": "B1u", "allowed_in": "neither Raman nor infrared", "gruneisen_parameter": 2.8, "slope_cm-1_per_GPa": 1.5, "kinetic_energy_and_motion": "Rh 94%"}, {"frequency_cm-1": 108, "symmetry": "A2u", "allowed_in": "infrared", "gruneisen_parameter": 2.9, "slope_cm-1_per_GPa": 1.6, "kinetic_energy_and_motion": "Rh 96%"}, {"frequency_cm-1": 111, "symmetry": "A2g", "allowed_in": "neither Raman nor infrared", "gruneisen_parameter": 1.5, "slope_cm-1_per_GPa": 0.9, "kinetic_energy_and_motion": "Rh 99%"}, {"frequency_cm-1": 113, "symmetry": "Eu", "allowed_in": "infrared", "gruneisen_parameter": 1.6, "slope_cm-1_per_GPa": 0.9, "kinetic_energy_and_motion": "Rh 91%"}, {"frequency_cm-1": 116, "symmetry": "Eg", "allowed_in": "Raman", "gruneisen_parameter": 2.6, "slope_cm-1_per_GPa": 1.5, "kinetic_energy_and_motion": "Rh 99%"}, {"frequency_cm-1": 125, "symmetry": "B2u", "allowed_in": "neither Raman nor infrared", "gruneisen_parameter": 2.3, "slope_cm-1_per_GPa": 1.4, "kinetic_energy_and_motion": "Rh 100%"}, {"frequency_cm-1": 126, "symmetry": "A1g", "allowed_in": "Raman", "gruneisen_parameter": 1.0, "slope_cm-1_per_GPa": 0.7, "kinetic_energy_and_motion": "Rh 95%"}, {"frequency_cm-1": 148, "symmetry": "Eu", "allowed_in": "infrared", "gruneisen_parameter": 1.2, "slope_cm-1_per_GPa": 0.9, "kinetic_energy_and_motion": "Rh 51%, Ga 37%"}, {"frequency_cm-1": 148, "symmetry": "B2g", "allowed_in": "Raman", "gruneisen_parameter": 2.1, "slope_cm-1_per_GPa": 1.6, "kinetic_energy_and_motion": "Rh 98%"}, {"frequency_cm-1": 162, "symmetry": "B1g", "allowed_in": "Raman", "gruneisen_parameter": 2.0, "slope_cm-1_per_GPa": 1.6, "kinetic_energy_and_motion": "Rh 91%"}, {"frequency_cm-1": 169, "symmetry": "Eu", "allowed_in": "infrared", "gruneisen_parameter": 1.6, "slope_cm-1_per_GPa": 1.4, "kinetic_energy_and_motion": "Rh 75%, Ga 21%"}, {"frequency_cm-1": 182, "symmetry": "A2u", "allowed_in": "infrared", "gruneisen_parameter": 3.07, "slope_cm-1_per_GPa": 2.8, "kinetic_energy_and_motion": "Ga 81%"}, {"frequency_cm-1": 183, "symmetry": "A1u", "allowed_in": "neither Raman nor infrared", "gruneisen_parameter": 3.27, "slope_cm-1_per_GPa": 3.0, "kinetic_energy_and_motion": "Ga 85%, Rh 15%"}, {"frequency_cm-1": 192, "symmetry": "A2g", "allowed_in": "neither Raman nor infrared", "gruneisen_parameter": 1.94, "slope_cm-1_per_GPa": 1.9, "kinetic_energy_and_motion": "Rh 88%"}, {"frequency_cm-1": 198, "symmetry": "Eu", "allowed_in": "infrared", "gruneisen_parameter": 2.23, "slope_cm-1_per_GPa": 2.2, "kinetic_energy_and_motion": "Mg 66%, Rh 19%"}, {"frequency_cm-1": 208, "symmetry": "Eg", "allowed_in": "Raman", "gruneisen_parameter": 1.76, "slope_cm-1_per_GPa": 1.8, "kinetic_energy_and_motion": "Mg 95%"}, {"frequency_cm-1": 209, "symmetry": "B1g", "allowed_in": "Raman", "gruneisen_parameter": 2.61, "slope_cm-1_per_GPa": 2.8, "kinetic_energy_and_motion": "Mg 72%, Rh 27%"}, {"frequency_cm-1": 210, "symmetry": "B1u", "allowed_in": "neither Raman nor infrared", "gruneisen_parameter": 1.77, "slope_cm-1_per_GPa": 1.9, "kinetic_energy_and_motion": "Mg 93%"}, {"frequency_cm-1": 212, "symmetry": "A2g", "allowed_in": "neither Raman nor infrared", "gruneisen_parameter": 2.19, "slope_cm-1_per_GPa": 2.3, "kinetic_energy_and_motion": "Mg 91%"}, {"frequency_cm-1": 214, "symmetry": "A2u", "allowed_in": "infrared", "gruneisen_parameter": 1.91, "slope_cm-1_per_GPa": 2.1, "kinetic_energy_and_motion": "Mg 82%"}, {"frequency_cm-1": 223, "symmetry": "B2g", "allowed_in": "Raman", "gruneisen_parameter": 1.72, "slope_cm-1_per_GPa": 1.9, "kinetic_energy_and_motion": "Rh 98%"}, {"frequency_cm-1": 227, "symmetry": "Eu", "allowed_in": "infrared", "gruneisen_parameter": 2.23, "slope_cm-1_per_GPa": 2.6, "kinetic_energy_and_motion": "Rh 46%, Ga 44%"}, {"frequency_cm-1": 248, "symmetry": "A1g", "allowed_in": "Raman", "gruneisen_parameter": 1.85, "slope_cm-1_per_GPa": 2.3, "kinetic_energy_and_motion": "Rh 98%"}, {"frequency_cm-1": 248, "symmetry": "Eu", "allowed_in": "infrared", "gruneisen_parameter": 2.34, "slope_cm-1_per_GPa": 2.9, "kinetic_energy_and_motion": "Rh 46%, Ga 36%, Mg 18%"}, {"frequency_cm-1": 279, "symmetry": "A1g", "allowed_in": "Raman", "gruneisen_parameter": 2.04, "slope_cm-1_per_GPa": 2.9, "kinetic_energy_and_motion": "Mg 91%"}, {"frequency_cm-1": 279, "symmetry": "Eu", "allowed_in": "infrared", "gruneisen_parameter": 2.02, "slope_cm-1_per_GPa": 2.9, "kinetic_energy_and_motion": "Rh 46%, Mg 43%"}, {"frequency_cm-1": 292, "symmetry": "Eu", "allowed_in": "infrared", "gruneisen_parameter": 1.97, "slope_cm-1_per_GPa": 2.9, "kinetic_energy_and_motion": "Rh 62%, Mg 32%"}, {"frequency_cm-1": 300, "symmetry": "B2g", "allowed_in": "Raman", "gruneisen_parameter": 1.89, "slope_cm-1_per_GPa": 2.9, "kinetic_energy_and_motion": "Mg 98%"}, {"frequency_cm-1": 422, "symmetry": "Eu", "allowed_in": "infrared", "gruneisen_parameter": 2.08, "slope_cm-1_per_GPa": 4.5, "kinetic_energy_and_motion": "B 84%; stretches Rh–B"}, {"frequency_cm-1": 491, "symmetry": "B1u", "allowed_in": "neither Raman nor infrared", "gruneisen_parameter": 2.06, "slope_cm-1_per_GPa": 5.1, "kinetic_energy_and_motion": "B 97%; stretches Rh–B"}, {"frequency_cm-1": 496, "symmetry": "A2u", "allowed_in": "infrared", "gruneisen_parameter": 2.04, "slope_cm-1_per_GPa": 5.1, "kinetic_energy_and_motion": "B 96%; stretches Rh–B"}, {"frequency_cm-1": 498, "symmetry": "B1g", "allowed_in": "Raman", "gruneisen_parameter": 1.5, "slope_cm-1_per_GPa": 3.8, "kinetic_energy_and_motion": "B 96%; stretches Rh–B"}, {"frequency_cm-1": 504, "symmetry": "Eu", "allowed_in": "infrared", "gruneisen_parameter": 1.48, "slope_cm-1_per_GPa": 3.8, "kinetic_energy_and_motion": "B 93%; stretches Rh–B"}, {"frequency_cm-1": 536, "symmetry": "Eg", "allowed_in": "Raman", "gruneisen_parameter": 1.86, "slope_cm-1_per_GPa": 5.0, "kinetic_energy_and_motion": "B 98%; stretches Rh–B"}, {"frequency_cm-1": 540, "symmetry": "B2g", "allowed_in": "Raman", "gruneisen_parameter": 1.52, "slope_cm-1_per_GPa": 4.2, "kinetic_energy_and_motion": "B 99%; stretches Rh–B"}, {"frequency_cm-1": 540, "symmetry": "A2g", "allowed_in": "neither Raman nor infrared", "gruneisen_parameter": 1.47, "slope_cm-1_per_GPa": 4.0, "kinetic_energy_and_motion": "B 94%; stretches Rh–B"}, {"frequency_cm-1": 544, "symmetry": "A1g", "allowed_in": "Raman", "gruneisen_parameter": 1.5, "slope_cm-1_per_GPa": 4.1, "kinetic_energy_and_motion": "B 95%; stretches Rh–B"}], "bulk_modulus_GPa": 198, "percent_change_of_axes_for_1_percent_of_volume": {"a": 0.36, "c": 0.28}}, "structure": {"cell": {"a": 9.333, "c": 2.91}, "sites": [["Mg", "4g", 0.1758, 0.6758, 0], ["Rh", "2c", 0, 0.5, 0.5], ["Rh", "8j", 0.0711, 0.2152, 0.5], ["Ga", "2a", 0, 0, 0], ["B", "4g", 0.3736, 0.8736, 0]], "relaxed_in": "r²SCAN", "starting_structure": "a calculated one from the Materials Cloud three-dimensional crystals database, as copied in the data set Massive Atomic Diversity"}, "ground_state": {"method": "r²SCAN", "program": "dft", "energy_above_hull_meV_per_atom": 0, "magnetic_order": "none"}, "notes_on_the_results": {"notes": ["If it's really a metal, free electrons largely hide the infrared lines.", "A separate calculation of its harmonic spectrum, by frozen waves, found no imaginary mode at its own wavevectors."]}, "run_times": {"this_property": ["r²SCAN relaxation in a fixed cell, 5 runs (20 atoms, 352 k-points): from 17 s (3 steps) to 58 s (4 steps) on 16 vCPUs, summing to 2.9 min.", "r²SCAN DFPT Γ-point phonons with their ground state, 3 runs (20 atoms, 352 k-points): 33 to 68 min each on 16 vCPUs, summing to 2.6 h.", "Together these used 42 vCPU-hours."]}}